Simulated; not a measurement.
{"formula": "La2GeBi", "space_group": "Cmcm", "property": "relaxed structure and formation energy", "method": {"name": "r²SCAN+rVV10", "program": "dft"}, "notes": ["A learned potential took the relaxation's first steps, and DFT finished it. No distortion of lower symmetry was looked for, except any that an order of spins or orbitals brings, so the crystal may be unstable against one.", "The values with spin–orbit coupling rest on a further run, with no atom moved. All the others leave it out.", "The hull is built from a list of measured and predicted phases of these elements, in the same method. Most of those were relaxed by a learned potential and then loosely by DFT, which in a few left the potential's cell as it was.", "Without spin–orbit coupling, which lowers free atoms of Tl, Pb, Bi and Po, the cohesive energy is too high.", "The states at the Fermi level are averaged over about 0.1 eV.", "A label such as La1 counts that element's sites, in the structure's order.", "The formation energy is relative to double hcp La, diamond Ge and rhombohedral Bi.", "Our list of phases has no other structure of this formula, so none was compared."], "values": {"formation_energy_eV_per_atom": -1.034, "energy_above_hull_meV_per_atom": 99, "cohesive_energy_eV_per_atom": 4.8, "band_gap_eV": 0.0, "states_at_fermi_level_per_eV_per_atom": 0.54, "unenhanced_sommerfeld_coefficient_mJ_per_K2_per_mol_of_atoms": 1.28, "density_g_per_cm3": 7.3, "volume_Å3_per_atom": 31.83, "magnetic_order": "none", "formation_energy_with_spin_orbit_eV_per_atom": -1.034, "band_gap_with_spin_orbit_eV": 0.0, "states_at_fermi_level_with_spin_orbit_per_eV_per_atom": 0.53, "dimensions_of_bonding": 3, "is_polar": false, "nearest_neighbours_Å": {"Ge–Ge": 2.92, "La–Bi": 3.18}, "neighbours": {"La1": "1 Bi at 3.18 Å, 6 Ge (4 at 3.26 and 2 at 3.38 Å) and 2 La at 3.67 Å", "La2": "5 Bi (4 at 3.22 and 1 at 3.28 Å) and 1 Ge at 3.45 Å", "Ge": "2 Ge at 2.92 Å (98° apart) and 7 La (4 at 3.26, 2 at 3.38 and 1 at 3.45 Å)", "Bi": "6 La (1 at 3.18, 4 at 3.22 and 1 at 3.28 Å) [octahedron, angles 86 to 94°]"}, "lowest_mixture_of_other_formulas": [{"formula": "LaBi", "space_group": "Fm-3m", "share_of_atoms": 0.5, "formation_energy_eV_per_atom": -1.305, "structure_is_from": "the Materials Project"}, {"formula": "LaGe", "space_group": "Cmcm", "share_of_atoms": 0.5, "formation_energy_eV_per_atom": -0.961, "structure_is_from": "the Materials Project"}], "energy_above_that_mixture_meV_per_atom": 99}, "structure": {"cell": {"a": 4.69, "b": 24.689, "c": 4.398}, "sites": [["La", "4c", 0, 0.0595, 0.25], ["La", "4c", 0, 0.3214, 0.25], ["Ge", "4c", 0, 0.4612, 0.25], ["Bi", "4c", 0, 0.1885, 0.25]], "relaxed_in": "r²SCAN+rVV10", "before_relaxation": {"source": "a calculated one from the Alexandria database", "space_group": "Cmcm", "cell": {"a": 4.722, "b": 24.798, "c": 4.414}, "sites": [["La", "4c", 0, 0.0595, 0.25], ["La", "4c", 0, 0.3219, 0.25], ["Ge", "4c", 0, 0.4622, 0.25], ["Bi", "4c", 0, 0.1889, 0.25]]}}, "notes_on_the_results": {"notes": ["No lower state came from starting with parallel or opposed spins. The first, coarse run had moments, which died in the relaxation."], "on_the_method": {"known_error": "On compounds with a large volume per atom in our tests, it missed measured formation enthalpies by 0.06 eV per atom and volumes by 1.7% on average. Its competing phases and elements may have used any of our builds. Put on one zero, their energies agreed within 0.13 meV per atom in nine of ten, but about one magnetic run in fifty ended in another state."}}, "run_times": {"relaxation_and_ground_state": ["The learned potential PET-MAD, first guess at the structure, which DFT may not use (8 atoms): 15 s on 4 vCPUs (AMD EPYC).", "r²SCAN+rVV10 single point, 8 runs (8 atoms): from 10 s (120 k-points, light settings) to 29 s (120 k-points, spin-polarised, light settings) on 4 vCPUs (AMD EPYC), summing to 2.8 min.", "r²SCAN+rVV10 single point, 4 runs (16 atoms, spin-polarised, light settings): from 12 s to 23 s (both of those: 80 k-points) on 16 vCPUs (AMD EPYC), summing to 64 s.", "r²SCAN+rVV10 relaxation, 2 runs (8 atoms, 144 k-points, spin-polarised, 6 steps): 24 to 25 s each on 16 vCPUs (AMD EPYC).", "r²SCAN+rVV10 single point with band energies (8 atoms, 243 k-points, bands at 152 k-points): 15 s on 16 vCPUs (AMD EPYC).", "r²SCAN+rVV10 single point with density of states (8 atoms, 72 k-points, 576-point k-mesh for the density of states): 11 s on 16 vCPUs (AMD EPYC).", "r²SCAN+rVV10+SOC single point with density of states (8 atoms, 72 k-points, 576-point k-mesh for the density of states): 41 s on 16 vCPUs (AMD EPYC).", "Together these used 60 vCPU-minutes."]}}